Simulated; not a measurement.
{"formula": "CdBi2", "space_group": "I4/mmm", "property": "orbital make-up of the electronic states", "method": {"name": "r²SCAN+rVV10, with Löwdin's projections of the states", "program": "our DFT code", "known_error": "In our tests on 61 crystals, our DFT code and VASP agreed within 0.05 eV on a centre and 1 point on a share nine times in ten, but another choice of orbitals often changes a share by 10 to 60% of itself, and typically moves a centre by 0.1 eV, or by 0.3 for an early metal's d and 0.7 for a metal's p."}, "notes": ["Our DFT code projects the states on free atoms' orbitals, made orthogonal by Löwdin's method, and our own script averages over energy, so counts and shares are approximate.", "A shell's centre is the mean energy of the middle 80% of its filled states, over all its element's atoms, and its marks are the means around their 10% and 90% points. Its count includes its share of the bonds, so a formally empty shell has one too.", "In our tests against measurement (in arXiv:1505.05245 and arXiv:2007.11150), r²SCAN put the d states of Zn and Cd 1.6 to 3.2 eV too high.", "Energies are from the Fermi level, and states are counted down to −17 eV. A shell may have gaps between its marks, so its centre is a mean and needn't be a level. Weight in a distant band can pull a mark far out, and the centre too.", "Densities of states are of both spins, and are converged to about 5%, except beside narrow peaks and in dips. Those at the Fermi level are averaged over about 0.1 eV, so beside a steep edge they take in its tail.", "The rest of the states lies in shells that aren't named, such as most elements' outer s, or in no orbital, as between the atoms. Most metals' empty p shells aren't projected on, so their neighbours' counts and shares take in part of that weight.", "These states are calculated without spin–orbit coupling, which would split Bi 6p."], "structure": {"cell": {"a": 4.406, "c": 9.641}, "sites": [["Cd", "2a", 0, 0, 0], ["Bi", "4e", 0, 0, 0.3059]], "relaxed_in": "r²SCAN+rVV10", "starting_structure": "a calculated one from the Alexandria database"}, "values": {"filled_shells": {"Cd 4d": {"electrons_per_atom": 10.0, "centre_eV": -9.17, "lower_mark_eV": -9.3, "upper_mark_eV": -9.0}, "Bi 6s": {"electrons_per_atom": 1.9, "centre_eV": -11.01, "lower_mark_eV": -12.7, "upper_mark_eV": -6.1}, "Bi 6p": {"electrons_per_atom": 3.4, "centre_eV": -2.81, "lower_mark_eV": -6.6, "upper_mark_eV": -0.7}}, "states_at_the_fermi_level_per_eV_per_atom": 0.44, "mean_states_per_eV_per_atom_in_ranges_from_the_fermi_level": {"−1.5 to 0 eV": 0.45, "−0.3 to 0 eV": 0.48, "0 to 0.3 eV": 0.41, "0 to 1.5 eV": 0.5}, "shares_at_the_fermi_level_percent": {"Bi 6p": 73, "Bi 6s": 4, "the rest": 23}, "states_at_the_fermi_level_per_eV_per_atom_of_its_element": {"Cd 4d": 0.005, "Bi 6s": 0.026, "Bi 6p": 0.48}}, "ground_state": {"method": "r²SCAN+rVV10", "program": "our DFT code", "energy_above_hull_meV_per_atom": 166, "magnetic_order": "none"}, "notes_on_the_results": {"notes": ["Within 1.5 eV of the Fermi level the density of states, per eV and atom and averaged over about 0.1 eV, is highest (0.65) at the upper end of that range. Within 1.5 eV of the Fermi level it is lowest (0.40) at −0.60 eV.", "The remaining notes are on the crystal's structure and ground state.", "Another structure of this formula, one built by analogy with a form of CdAs₂, in space group I4_122, lies 99 meV per atom below the crystal."]}, "run_times": {"this_property": ["Our DFT code, r²SCAN+rVV10 single point with density of states (3 atoms, 9×9×9 k-mesh, 16×16×16 k-mesh for the density of states): 21 s on 4 vCPUs (AMD EPYC)."]}}